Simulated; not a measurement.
{"title": "Selective deposition: a molecule's loss from a full layer of tBuCOOH [pivalic acid] on amorphous SiO₂ with 4.1 OH per nm², by heat", "notation": "A star marks what is bound to the surface. Where an atom or a bond is called the face's, it may be the layer's.", "scope": "Only a few sorts of loss were searched, and “the by-product” is whatever leaves the layer. The molecule's going back as it came isn't among them. A step that takes a proton of the face's was tried only for a molecule with one nearby. No other isomer of what leaves was searched.", "series": [{"series": "Selective deposition: a molecule's loss from a layer of tBuCOOH [pivalic acid] on each surface, by heat", "what_changes": "the surface"}, {"series": "Selective deposition: a molecule's loss from a layer of each inhibitor on amorphous SiO₂ with 4.1 OH per nm², by heat", "what_changes": "the inhibitor"}], "method": {"slab": "The slab was cut from a glass that the learned potential PET-MAD-S 1.6 quenched from the melt, and that r²SCAN+rVV10 relaxed to zero stress. Its lower part is held, and the cut bonds there are capped with H or OH. That potential chose which silanols to condense, and annealed the top, and r²SCAN+rVV10 then chose among several forms. It carries a layer of C₅H₉O₂ from tBuCOOH, held by O–Si bonds, in place of some of the face's OH (tBuCOOH + OH* → C₅H₉O₂* + H₂O), with 4 in the cell, or 2.8 per nm². Learned potentials proposed that packing, and it's full by our own criterion. For each sort of loss up to three molecules were tried, from the half that the potential finds better held (or the nearest pairs, for a disulfide), and the easiest is given. A weaker one may go sooner, and the last ones later. For this record DFT relaxed all but the 34 held atoms of the slab's 157 (Si₂₉C₂₀H₄₄O₆₄), in a periodic cell of 12.05 by 12.04 Å at 91° (1.45 nm²) that is 30 Å high.", "dft": "Plane-wave PAW DFT, with a cutoff of 540 eV (around which the plane waves fade out), the Γ point alone, Gaussian smearing of 0.01 eV and a dipole correction. Each gas is one molecule in a box, at the same cutoff. Structures were converged on r²SCAN+rVV10's own forces, to 0.03 eV/Å unless a doubt says otherwise, by our optimiser, in which a learned potential only chooses the next point. Each energy is then a single point with a search for lower electronic states, magnetic ones included. The values in HSE06-D3(BJ), optB88-vdW, rev-vdW-DF2 and ωB97M-V are such single points on r²SCAN+rVV10's structures, and not those methods' own minima or saddles.", "search_for_reactions": "The sorts of reaction were chosen by rule, from the molecule's groups and the face's sites. Each was searched with the potential PET-MAD (PET-MAD-S 1.6, learned from r²SCAN without spin), with D3(BJ) added, from many conformers at a few sites of each kind, by climbing from half-made bonds and by driving them. DFT followed the likeliest paths of the likeliest sorts, going by their tops and by how firmly their products are held. A product is its own path's, and a lower one may lie at another site. A saddle has a negative curvature in DFT, and was followed down on both sides. No barrier was searched for between the layer and a path's own start. A lower path, or another reaction altogether, may exist.", "warnings": "The optimiser's points go through the program's interface for dynamics, which can warn of a trajectory's energy whenever the search jumps to an unrelated structure. A real change of electronic state at a given structure shows against its single point, and is then listed as a doubt.", "states": "All of these are r²SCAN+rVV10's, unless a key names another method. An atom's number is its place in the cell, and a bonded neighbour is any atom within about 1.3 times the sum of the covalent radii, which at a saddle can be a mere contact. Energies count from the surface before the step, with any arriving gas far away. An imaginary wavenumber is from DFT's curvature along a direction that the optimiser's model gave, so its size is a lower limit. A slab's gap and edges are those of the whole thin slab at its k-points, surface states and underside included, so they aren't the material's own. Where a molecule has no bound empty level, its LUMO is a state of its box. The dipole is the whole cell's, and is positive where its positive end is on top. Lists of vibrations hold the other atoms still, and so can give a smaller imaginary one. Positions are those of the molecule and the atoms that hold it, with the vacuum along +z."}, "known_errors": ["This method's transition states missed our check against measurements: r²SCAN+rVV10 put 18 of 19, mostly of small molecules on silicon and metals, lower against the gas than experiments do, and was off by 0.38 eV on average (76% of their mean size, or 3.7 decades in a rate at 250 °C), and rev-vdW-DF2 by 0.30 eV (59%). A second check judged r²SCAN+rVV10's mean errors by pass marks that we fixed beforehand. Its measurements are mostly of small molecules, and its desorptions mostly of weakly bound ones, near 200 K. The 55 free-energy barriers to desorption from metals were 22% off, mostly too high, which passes, but is no better than guessing one value for all (rev-vdW-DF2 was 30% off, mostly too low, and misses). Without Au and Ag r²SCAN+rVV10's error is 32%, which would miss. The 31 on bare oxides and graphite were 18% off, which passes (rev-vdW-DF2 was 29% off, and misses). The 20 prefactors of desorption were 1.5 decades off, mostly too high, which only just passes, but is no better than guessing one value for all. The 16 free-energy barriers to a first reaction on metals were 26% off, mostly too low, which misses (rev-vdW-DF2 was 26% off, mostly too low, and misses). The 14 free-energy barriers to a layer's decomposition on metals were 51% off, mostly too high, which misses, and is no better than guessing one value for all (rev-vdW-DF2 was 50% off, and misses). The worst was four times too high, in a perfect layer that left its fragments no free site, and 3 more layers gave no value. The 10 chances that a precursor reacts at a collision were 4.2 decades off, too high in 8, which misses, and is no better than guessing one value for all (rev-vdW-DF2 was 4.0 decades off, too high in 8, and misses). About half of those references are our estimates from the dose that saturates a face, whereas the calculation is for its best site. The 12 chances that H₂ or CH₄ reacts at a collision with a metal were 1.6 decades off, too high in 12, which passes (rev-vdW-DF2 was 1.0 decades off, too high in 10, and passes). The 43 full layers' densities were 27% off, which misses. On metals the outcome was right for 42 of 43 molecules that react on heating, and 18 of 27 that leave whole, which misses. Another 5 of its slowest cases hadn't ended. No rate was checked for a precursor of Mo, Ru or Hf, on a native oxide, or for any precursor on a layer.", "Outside the rates, energies are electronic ones, extrapolated to no smearing, with no zero-point, thermal or entropy terms and no spin–orbit coupling. They hold for this slab and coverage, and the slab's size wasn't varied for this case.", "The layer is one small, perfect patch, and its neighbours' rearranging adds noise to every energy. A molecule beside a gap, a step or an earlier loss may go much sooner. One that has made further bonds to the face or to its neighbours, which this layer leaves out, may go much later.", "These are calculated steps on ideal slabs, and no forecast of whether or where a film grows, even where the methods agree. A rule that we built on such steps called 22 of 50 published cases of selective deposition rightly (44%), where always saying “no selectivity” gets 25.", "The SiO₂ slab isn't in its lowest form. The values here count from the slab as it was prepared, unless they say otherwise."], "doubts": ["This is one patch of 1.5 nm² of one glass, whose sites differ from each other and from other patches'. It has strained small rings, and hollows about 5 Å deep.", "Some of these results are doubtful; see the notes after them."], "reactions": [{"sort": "leaving with a proton of the face's", "equation": "C₅H₉O₂* + H* → tBuCOOH", "reacting_bonds": {"where_the_path's_search_began": "with the proton of an OH bonded to one Si, for the first molecule that was tried", "bonds_to_form": ["H93–O148", "O92–Si74"], "bonds_to_break": ["O92–H93", "O147–Si74"]}, "outcome": "One saddle was found on the path.", "values": [{"quantity": "energy of the highest saddle, from the surface before it", "eV": {"r²SCAN+rVV10": 1.27, "HSE06-D3(BJ)": 1.26, "optB88-vdW": 1.04, "rev-vdW-DF2": 1.01, "ωB97M-V": 1.25}, "agreement": "The slab's 5 methods with dispersion agree on the sign, and span 0.26 eV, or 20% of r²SCAN+rVV10's value."}, {"quantity": "reaction energy with all the products on the surface, from the surface before it", "eV": {"r²SCAN+rVV10": 1.25, "HSE06-D3(BJ)": 1.23, "optB88-vdW": 1.02, "rev-vdW-DF2": 0.99, "ωB97M-V": 1.23}, "agreement": "The slab's 5 methods with dispersion agree on the sign, and span 0.26 eV, or 21% of r²SCAN+rVV10's value."}, {"quantity": "reaction energy with the by-product in the gas, from the surface before it", "eV": {"r²SCAN+rVV10": 1.79, "HSE06-D3(BJ)": 1.74, "optB88-vdW": 1.68, "rev-vdW-DF2": 1.45, "ωB97M-V": 1.8}, "agreement": "The slab's 5 methods with dispersion agree on the sign, and span 0.35 eV, or 20% of r²SCAN+rVV10's value."}, {"quantity": "desorption energy of the by-product, which includes the surface's relaxation afterwards, with no barrier searched for", "eV": {"r²SCAN+rVV10": 0.53, "HSE06-D3(BJ)": 0.52, "optB88-vdW": 0.66, "rev-vdW-DF2": 0.45, "ωB97M-V": 0.56}, "agreement": "The slab's 5 methods with dispersion agree on the sign, and span 0.21 eV, or 40% of r²SCAN+rVV10's value."}], "states": [{"state": "the path's start", "is": "a minimum", "energy_eV": 0.01, "lengths_Å": {"H93–O148": 1.76, "O92–Si74": 2.89, "O92–H93": 0.98, "O147–Si74": 1.64}}, {"state": "the saddle", "is": "a saddle", "energy_eV": 1.27, "lengths_Å": {"H93–O148": 0.98, "O92–Si74": 1.68, "O92–H93": 2.01, "O147–Si74": 2.85}, "angles_deg": {"O92–H93–O148": 155, "H93–O92–Si74": 100, "O147–Si74–O92": 72}, "imaginary_wavenumber_per_cm": 39, "bonded_neighbours_Å": {"Si74": "O78 1.62, O63 1.62, O77 1.65, O92 1.68", "O92": "Si72 1.65, Si74 1.68", "H93": "O148 0.98", "O147": "C146 1.21", "O148": "H93 0.98, C146 1.35"}, "bader_charges_e": {"Si74": 3.34, "O92": -1.66, "H93": 0.62, "O147": -1.24, "O148": -1.18}, "gap_eV": {"r²SCAN+rVV10": 5.47, "HSE06-D3(BJ)": 6.57}, "dipole_e_Å": 0.46}, {"state": "the path's end", "is": "a minimum", "energy_eV": 1.25, "lengths_Å": {"H93–O148": 0.98, "O92–Si74": 1.67, "O92–H93": 1.98, "O147–Si74": 3.41}, "bonded_neighbours_Å": {"Si74": "O78 1.61, O63 1.62, O77 1.65, O92 1.67", "O92": "Si72 1.66, Si74 1.67", "H93": "O148 0.98", "O147": "C146 1.21", "O148": "H93 0.98, C146 1.35"}, "bader_charges_e": {"Si74": 3.35, "O92": -1.66, "H93": 0.62, "O147": -1.24, "O148": -1.18}, "gap_eV": {"r²SCAN+rVV10": 5.3, "HSE06-D3(BJ)": 6.43}, "dipole_e_Å": 0.35}, {"state": "the surface after the step", "is": "a minimum", "lengths_Å": {"O92–Si74": 1.65}, "bonded_neighbours_Å": {"Si74": "O78 1.61, O63 1.62, O77 1.65, O92 1.65", "O92": "Si72 1.65, Si74 1.65"}, "bader_charges_e": {"Si74": 3.35, "O92": -1.66}, "gap_eV": {"r²SCAN+rVV10": 5.27, "HSE06-D3(BJ)": 6.39}, "band_edges_from_the_vacuum_eV": {"r²SCAN+rVV10": {"highest_filled": -6.53, "lowest_empty": -1.26}, "HSE06-D3(BJ)": {"highest_filled": -7.4, "lowest_empty": -1.02}}, "dipole_e_Å": 0.15}, {"state": "the leaving gas", "is": "a molecule of C₅H₁₀O₂", "lengths_Å": {"H93–O148": 0.97}, "bonded_neighbours_Å": {"H93": "O148 0.97", "O147": "C146 1.20", "O148": "H93 0.97, C146 1.36"}, "bader_charges_e": {"H93": 0.59, "O147": -1.23, "O148": -1.15}, "homo_lumo_gap_eV": {"r²SCAN+rVV10": 5.91, "HSE06-D3(BJ)": 7.0}}], "vibrations_at_its_top": {"method": "r²SCAN+rVV10, harmonic, with imaginary wavenumbers written as negative", "moving_atoms": "C5H10O3Si", "zero_point_energy_less_the_reactants_eV": -0.01, "wavenumbers_per_cm": [3548, 3120, 3120, 3108, 3097, 3094, 3090, 3025, 3020, 3017, 1752, 1514, 1493, 1490, 1479, 1474, 1465, 1419, 1386, 1379, 1370, 1274, 1249, 1218, 1161, 1047, 1040, 963, 951, 944, 924, 866, 820, 753, 738, 697, 618, 580, 559, 515, 409, 376, 368, 351, 319, 285, 277, 267, 232, 203, 100, 76, 57, 48, 43, 37, -7]}, "positions_Å": {"the saddle": "O63 6.93 2.93 13.09; Si72 8.29 5.47 14.65; Si74 7.43 2.43 14.55; O77 6.23 1.36 14.94; O78 8.71 1.44 14.67; O92 8.09 3.89 15.07; H93 8.56 3.43 16.96; C142 7.76 2.08 20.30; C143 6.78 1.86 19.15; C144 5.36 2.20 19.58; C145 6.84 0.40 18.67; C146 7.13 2.70 17.94; O147 6.32 3.04 17.10; O148 8.45 2.96 17.81; H149 7.77 3.13 20.62; H150 8.78 1.80 20.03; H151 7.46 1.47 21.16; H152 5.06 1.56 20.41; H153 5.28 3.24 19.91; H154 4.66 2.06 18.76; H155 7.84 0.13 18.33; H156 6.57 -0.26 19.50; H157 6.14 0.23 17.85", "the surface after the step": "O63 6.90 2.88 13.06; Si72 8.27 5.43 14.69; Si74 7.42 2.41 14.52; O77 6.23 1.37 14.99; O78 8.71 1.45 14.60; O92 7.91 3.88 15.11"}}], "other_sorts_that_were_searched": [{"sort": "loss of its tail with a proton of the face's", "equation": "C₅H₉O₂* + H* → C₄H₁₀ + CO₂*", "outcome": "The potential ranked it behind those above, so DFT didn't follow it."}], "rates": {"about": "Rates are by transition-state theory, from each named method's energies on r²SCAN+rVV10's structures, with a value for each temperature. The spread is the range of the methods' logarithms. rev-vdW-DF2 and optB88-vdW are close kin, so their agreement shows little. Gases are ideal, with their translation, rigid rotation, symmetry number and spin. Calculated vibrations are r²SCAN+rVV10's harmonic ones, of the whole molecule and of the surface's light atoms that it engages. A small imaginary one counts as real, and any under 50 cm⁻¹ is raised to that. Every site is taken to cover 0.2 nm², to match the calculated one, to ignore its neighbours and to trap each molecule that strikes it while it's empty. Desorption follows from that by detailed balance. “At once” marks a constant over kT/h, about 10¹³ s⁻¹, where this theory fails and no spread is given. A reaction's rate is how fast an unreacted site is converted for good, if that were its only reaction. A layer's group that leaves as a molecule counts as lost only once it's in the gas. Tunnelling, other conformers and a weakly bound molecule's free gliding are left out, so the spread isn't the whole error. These are single steps on an ideal face, and not rates of growth.", "celsius": [150, 250, 350, 450], "reactions": [{"equation": "C₅H₉O₂* + H* → tBuCOOH", "vibrations": "calculated", "over_its_transition_state": {"log10_prefactor_per_second_at_250_C": 13.6, "arrhenius_activation_energy_eV_at_250_C": {"r²SCAN+rVV10": 1.28, "rev-vdW-DF2": 1.03, "optB88-vdW": 1.06, "HSE06-D3(BJ)": 1.27, "ωB97M-V": 1.27}, "log10_rate_constant_per_second": {"r²SCAN+rVV10": [-1.7, 1.3, 3.2, 4.7], "rev-vdW-DF2": [1.4, 3.7, 5.3, 6.5], "optB88-vdW": [1.0, 3.4, 5.1, 6.3], "HSE06-D3(BJ)": [-1.5, 1.4, 3.4, 4.8], "ωB97M-V": [-1.5, 1.4, 3.4, 4.8], "spread": [3.1, 2.4, 2.1, 1.8]}}, "log10_reverse_rate_constant_per_second": {"r²SCAN+rVV10": [12.0, 12.0, 12.0, 12.0], "rev-vdW-DF2": [11.9, 12.0, 12.0, 12.0], "optB88-vdW": [11.9, 11.9, 12.0, 12.0], "HSE06-D3(BJ)": [11.8, 11.9, 11.9, 12.0], "ωB97M-V": [11.9, 11.9, 12.0, 12.0], "spread": [0.2, 0.1, 0.1, 0.0]}, "desorption_of_its_by_product": {"log10_prefactor_per_second_at_250_C": 16.7, "arrhenius_activation_energy_eV_at_250_C": {"r²SCAN+rVV10": 0.43, "optB88-vdW": 0.55, "HSE06-D3(BJ)": 0.41, "ωB97M-V": 0.46}, "log10_rate_constant_per_second": {"r²SCAN+rVV10": [11.5, 12.5, "at once", "at once"], "rev-vdW-DF2": [12.5, "at once", "at once", "at once"], "optB88-vdW": [10.0, 11.3, 12.2, 12.8], "HSE06-D3(BJ)": [11.7, 12.7, "at once", "at once"], "ωB97M-V": [11.2, 12.2, 12.9, "at once"], "spread": [2.5, null, null, null]}}, "log10_rate_per_site_per_second": {"r²SCAN+rVV10": [-2.2, 1.2, 3.2, 4.7], "rev-vdW-DF2": [1.3, 3.7, 5.3, 6.5], "optB88-vdW": [-0.8, 2.8, 4.9, 6.2], "HSE06-D3(BJ)": [-1.8, 1.3, 3.3, 4.8], "ωB97M-V": [-2.3, 1.2, 3.3, 4.8], "spread": [3.6, 2.5, 2.1, 1.8]}}]}, "notes_on_the_results": {"doubts": ["The step C₅H₉O₂* + H* → tBuCOOH uses up a cell's 2 remaining acidic H, so by itself it can take at most 2 of its 4 molecules, and only thins the layer.", "The layer is crowded, in that its weakest molecule gains 0.4 eV less than a lone one in r²SCAN+rVV10. Any one molecule's loss can relieve that, so a fast loss may only thin the layer."]}, "run_times": ["r²SCAN+rVV10 relaxation, with the learned potential PET-MAD choosing the steps, 2 runs (140 to 157 atoms): 147 to 183 s each on 16 vCPUs (AMD EPYC, Intel Xeon).", "r²SCAN+rVV10 single point, with a search for lower electronic states, 5 runs (140 to 157 atoms): 57 to 195 s each on 16 vCPUs (AMD EPYC, Intel Xeon).", "search for the step's paths with the learned potential PET-MAD and D3(BJ), 2 runs (157 atoms): 4,249 to 4,265 s each on 32 vCPUs (Intel Xeon).", "r²SCAN+rVV10 search for saddles and their ends in the DFT code, with the learned potential PET-MAD choosing the steps (157 atoms): 996 s on 16 vCPUs (Intel Xeon).", "r²SCAN+rVV10 relaxation of a molecule in the DFT code, with the learned potential PET-MAD choosing the steps (17 atoms): 45 s on 8 vCPUs (Intel Xeon).", "r²SCAN+rVV10 single point of a molecule in the DFT code, with a search for lower electronic states (17 atoms): 36 s on 8 vCPUs (Intel Xeon).", "rev-vdW-DF2 single point of a molecule in the DFT code, with a search for lower electronic states (17 atoms): 33 s on 8 vCPUs (Intel Xeon).", "optB88-vdW single point of a molecule in the DFT code, with a search for lower electronic states (17 atoms): 33 s on 8 vCPUs (Intel Xeon).", "HSE06-D3(BJ) single point of a molecule in the DFT code, with a search for lower electronic states (17 atoms): 61 s on 8 vCPUs (Intel Xeon).", "ωB97M-V single point of a molecule in the DFT code, with a search for lower electronic states (17 atoms): 115 s on 8 vCPUs (Intel Xeon).", "rev-vdW-DF2 single point, with a search for lower electronic states (157 atoms): 51 s on 16 vCPUs (AMD EPYC).", "optB88-vdW single point, with a search for lower electronic states (157 atoms): 45 s on 16 vCPUs (AMD EPYC).", "HSE06-D3(BJ) single point, with a search for lower electronic states (157 atoms): 203 s on 16 vCPUs (AMD EPYC).", "ωB97M-V single point, with a search for lower electronic states (157 atoms): 616 s on 16 vCPUs (AMD EPYC).", "rev-vdW-DF2 single points on 3 structures in the DFT code, with a search for lower electronic states (157 atoms): 168 s on 16 vCPUs (AMD EPYC).", "optB88-vdW single points on 3 structures in the DFT code, with a search for lower electronic states (157 atoms): 356 s on 16 vCPUs (AMD EPYC).", "HSE06-D3(BJ) single points on 3 structures in the DFT code, with a search for lower electronic states (157 atoms): 607 s on 16 vCPUs (AMD EPYC).", "ωB97M-V single points on 3 structures in the DFT code, with a search for lower electronic states (157 atoms): 3,814 s on 16 vCPUs (Intel Xeon).", "r²SCAN+rVV10 force constants by finite differences in the DFT code, 7 runs (140 to 157 atoms): 117 to 2,112 s each on 16 vCPUs (AMD EPYC, Intel Xeon).", "r²SCAN+rVV10 force constants by finite differences in the DFT code (17 atoms): 490 s on 8 vCPUs (AMD EPYC)."]}